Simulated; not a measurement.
{"formula": "C15H20O4S", "space_group": "P-1", "property": "electric field gradients and quadrupole couplings", "method": {"name": "r²SCAN+rVV10", "program": "dft", "known_error": "In our tests on 74 crystals, 83 quadrupole couplings of various elements lay typically 10% from the measured ones, and within 25% four times in five, though small ones can be far off."}, "notes": ["The gradients are for atoms at rest. Vzz is the tensor's principal value of largest size. A coupling is the size of eQVzz/h, for the isotope's tabulated quadrupole moment Q (Stone, IAEA, INDC(NDS)-0833, 2021). A site's number counts its element's sites in the structure's order.", "Our tests had no ²H. Where water or a CH₃, NH₃ or NH₄ group turns, a measured coupling is an average, and can be far smaller.", "The remaining notes are on the crystal's structure and ground state.", "In a crystal of molecules, the gap in r²SCAN+rVV10 was typically 35 to 45% narrower than by G₀W₀ in our tests."], "caution": "Some of these results are doubtful; see the notes after them.", "structure": {"cell": {"a": 7.485, "b": 9.544, "c": 10.82, "alpha": 115.47, "beta": 99.47, "gamma": 91.57}, "sites": [["C", "2i", 0.0101, 0.1994, 0.3161], ["C", "2i", 0.0383, 0.7459, 0.8965], ["C", "2i", 0.1279, 0.806, 0.8055], ["C", "2i", 0.1972, 0.7081, 0.9798], ["C", "2i", 0.2093, 0.8993, 0.3837], ["C", "2i", 0.2261, 0.5276, 0.66], ["C", "2i", 0.2471, 0.7474, 0.3535], ["C", "2i", 0.2616, 0.0186, 0.5187], ["C", "2i", 0.2849, 0.701, 0.7675], ["C", "2i", 0.2901, 0.4735, 0.7736], ["C", "2i", 0.3352, 0.7131, 0.459], ["C", "2i", 0.3392, 0.645, 0.8873], ["C", "2i", 0.3482, 0.9859, 0.6255], ["C", "2i", 0.3828, 0.8327, 0.5941], ["C", "2i", 0.47, 0.317, 0.0253], ["H", "2i", 0.0328, 0.1603, 0.0369], ["H", "2i", 0.0494, 0.8572, 0.6295], ["H", "2i", 0.0651, 0.3181, 0.3901], ["H", "2i", 0.0799, 0.5046, 0.6205], ["H", "2i", 0.1231, 0.1372, 0.275], ["H", "2i", 0.1387, 0.9245, 0.3011], ["H", "2i", 0.1516, 0.6238, 0.0148], ["H", "2i", 0.1909, 0.3651, 0.2304], ["H", "2i", 0.1858, 0.4057, 0.7912], ["H", "2i", 0.206, 0.6543, 0.2489], ["H", "2i", 0.2337, 0.1372, 0.541], ["H", "2i", 0.259, 0.8147, 0.0723], ["H", "2i", 0.2826, 0.9815, 0.9701], ["H", "2i", 0.2981, 0.4846, 0.5733], ["H", "2i", 0.3672, 0.5957, 0.4365], ["H", "2i", 0.386, 0.0759, 0.7318], ["H", "2i", 0.3667, 0.3675, 0.087], ["H", "2i", 0.4103, 0.4105, 0.7565], ["H", "2i", 0.4324, 0.1914, 0.9663], ["H", "2i", 0.4673, 0.3658, 0.9504], ["O", "2i", 0.0838, 0.3925, 0.185], ["O", "2i", 0.1957, 0.966, 0.887], ["O", "2i", 0.4122, 0.342, 0.3278], ["O", "2i", 0.4368, 0.0748, 0.1511], ["S", "2i", 0.4748, 0.7837, 0.7292]], "relaxed_in": "r²SCAN+rVV10", "starting_structure": "a measured one from the Crystallography Open Database"}, "values": {"sites": {"C1": {"Vzz_1e21_V_per_m2": 0.74, "asymmetry": 0.39}, "C2": {"Vzz_1e21_V_per_m2": 3.38, "asymmetry": 0.39}, "C3": {"Vzz_1e21_V_per_m2": 3.0, "asymmetry": 0.56}, "C4": {"Vzz_1e21_V_per_m2": -0.65, "asymmetry": 0.76}, "C5": {"Vzz_1e21_V_per_m2": 3.51, "asymmetry": 0.06}, "C6": {"Vzz_1e21_V_per_m2": 1.47, "asymmetry": 0.8}, "C7": {"Vzz_1e21_V_per_m2": 3.24, "asymmetry": 0.07}, "C8": {"Vzz_1e21_V_per_m2": 2.97, "asymmetry": 0.1}, "C9": {"Vzz_1e21_V_per_m2": 2.15, "asymmetry": 0.11}, "C10": {"Vzz_1e21_V_per_m2": -0.78, "asymmetry": 0.1}, "C11": {"Vzz_1e21_V_per_m2": 3.31, "asymmetry": 0.23}, "C12": {"Vzz_1e21_V_per_m2": 1.56, "asymmetry": 0.24}, "C13": {"Vzz_1e21_V_per_m2": 3.2, "asymmetry": 0.23}, "C14": {"Vzz_1e21_V_per_m2": -2.16, "asymmetry": 0.33}, "C15": {"Vzz_1e21_V_per_m2": 0.81, "asymmetry": 0.45}, "H1": {"Vzz_1e21_V_per_m2": 2.52, "asymmetry": 0.06, "isotope": "2H", "quadrupole_coupling_size_MHz": 0.174, "highest_NQR_line_MHz": 0.133}, "H2": {"Vzz_1e21_V_per_m2": 2.82, "asymmetry": 0.03, "isotope": "2H", "quadrupole_coupling_size_MHz": 0.195, "highest_NQR_line_MHz": 0.148}, "H3": {"Vzz_1e21_V_per_m2": 2.88, "asymmetry": 0.03, "isotope": "2H", "quadrupole_coupling_size_MHz": 0.199, "highest_NQR_line_MHz": 0.151}, "H4": {"Vzz_1e21_V_per_m2": 2.82, "asymmetry": 0.04, "isotope": "2H", "quadrupole_coupling_size_MHz": 0.195, "highest_NQR_line_MHz": 0.148}, "H5": {"Vzz_1e21_V_per_m2": 2.79, "asymmetry": 0.03, "isotope": "2H", "quadrupole_coupling_size_MHz": 0.193, "highest_NQR_line_MHz": 0.146}, "H6": {"Vzz_1e21_V_per_m2": 2.87, "asymmetry": 0.05, "isotope": "2H", "quadrupole_coupling_size_MHz": 0.198, "highest_NQR_line_MHz": 0.151}, "H7": {"Vzz_1e21_V_per_m2": 2.76, "asymmetry": 0.01, "isotope": "2H", "quadrupole_coupling_size_MHz": 0.191, "highest_NQR_line_MHz": 0.144}, "H8": {"Vzz_1e21_V_per_m2": 3.8, "asymmetry": 0.14, "isotope": "2H", "quadrupole_coupling_size_MHz": 0.262, "highest_NQR_line_MHz": 0.206}, "H9": {"Vzz_1e21_V_per_m2": 2.79, "asymmetry": 0.01, "isotope": "2H", "quadrupole_coupling_size_MHz": 0.192, "highest_NQR_line_MHz": 0.145}, "H10": {"Vzz_1e21_V_per_m2": 2.84, "asymmetry": 0.07, "isotope": "2H", "quadrupole_coupling_size_MHz": 0.196, "highest_NQR_line_MHz": 0.15}, "H11": {"Vzz_1e21_V_per_m2": 2.87, "asymmetry": 0.06, "isotope": "2H", "quadrupole_coupling_size_MHz": 0.199, "highest_NQR_line_MHz": 0.152}, "H12": {"Vzz_1e21_V_per_m2": 2.69, "asymmetry": 0.02, "isotope": "2H", "quadrupole_coupling_size_MHz": 0.186, "highest_NQR_line_MHz": 0.14}, "H13": {"Vzz_1e21_V_per_m2": 3.89, "asymmetry": 0.15, "isotope": "2H", "quadrupole_coupling_size_MHz": 0.269, "highest_NQR_line_MHz": 0.211}, "H14": {"Vzz_1e21_V_per_m2": 2.76, "asymmetry": 0.03, "isotope": "2H", "quadrupole_coupling_size_MHz": 0.191, "highest_NQR_line_MHz": 0.145}, "H15": {"Vzz_1e21_V_per_m2": 2.78, "asymmetry": 0.06, "isotope": "2H", "quadrupole_coupling_size_MHz": 0.192, "highest_NQR_line_MHz": 0.147}, "H16": {"Vzz_1e21_V_per_m2": 2.87, "asymmetry": 0.06, "isotope": "2H", "quadrupole_coupling_size_MHz": 0.198, "highest_NQR_line_MHz": 0.152}, "H17": {"Vzz_1e21_V_per_m2": 2.77, "asymmetry": 0.02, "isotope": "2H", "quadrupole_coupling_size_MHz": 0.191, "highest_NQR_line_MHz": 0.145}, "H18": {"Vzz_1e21_V_per_m2": 2.77, "asymmetry": 0.01, "isotope": "2H", "quadrupole_coupling_size_MHz": 0.191, "highest_NQR_line_MHz": 0.144}, "H19": {"Vzz_1e21_V_per_m2": 2.76, "asymmetry": 0.02, "isotope": "2H", "quadrupole_coupling_size_MHz": 0.191, "highest_NQR_line_MHz": 0.144}, "H20": {"Vzz_1e21_V_per_m2": 2.81, "asymmetry": 0.03, "isotope": "2H", "quadrupole_coupling_size_MHz": 0.194, "highest_NQR_line_MHz": 0.147}, "O1": {"Vzz_1e21_V_per_m2": -16.8, "asymmetry": 0.91, "Vzz_axis": "at 89° to the line to its nearest atom, an H", "isotope": "17O", "quadrupole_coupling_size_MHz": 10.4, "highest_NQR_line_MHz": 2.78}, "O2": {"Vzz_1e21_V_per_m2": -17.1, "asymmetry": 0.91, "Vzz_axis": "at 89° to the line to its nearest atom, an H", "isotope": "17O", "quadrupole_coupling_size_MHz": 10.6, "highest_NQR_line_MHz": 2.84}, "O3": {"Vzz_1e21_V_per_m2": 12.7, "asymmetry": 0.18, "Vzz_axis": "towards a neighbouring S", "isotope": "17O", "quadrupole_coupling_size_MHz": 7.85, "highest_NQR_line_MHz": 2.34}, "O4": {"Vzz_1e21_V_per_m2": 12.8, "asymmetry": 0.09, "Vzz_axis": "towards a neighbouring S", "isotope": "17O", "quadrupole_coupling_size_MHz": 7.95, "highest_NQR_line_MHz": 2.38}, "S": {"Vzz_1e21_V_per_m2": -2.73, "asymmetry": 0.78, "isotope": "33S", "quadrupole_coupling_size_MHz": 4.59, "highest_NQR_line_MHz": 2.51}}}, "ground_state": {"method": "r²SCAN+rVV10", "program": "dft", "energy_above_hull_meV_per_atom": 180, "magnetic_order": "none"}, "notes_on_the_results": {"notes": ["By Löwdin's projections, O1's p orbital along the axis of Vzz holds 1.92 electrons, and the two across it 1.50 each on average; O2's p orbital along the axis of Vzz holds 1.91 electrons, and the two across it 1.49 each on average; O4's p orbital along the axis of Vzz holds 1.44 electrons, and the two across it 1.77 each on average. These counts move charge from anions to cations, so they compare only between sites with like neighbours, and to about 0.03 electron. In our tests such counts followed large changes of a gradient, but not always those of about 10%.", "Where the asymmetry is near 1, Vzz's sign and axis say little.", "The remaining notes are on the crystal's structure and ground state.", "Its volume ends 6% smaller than in the measured structure from which it began. The calculation leaves out thermal and zero-point expansion."]}, "run_times": {"this_property": ["r²SCAN+rVV10 single point with electric field gradients (80 atoms, 60 k-points): 26 s on 16 vCPUs (AMD EPYC).", "r²SCAN+rVV10 single point (80 atoms, 60 k-points): 54 s on 16 vCPUs (Intel Xeon).", "Together these used 21 vCPU-minutes."]}}